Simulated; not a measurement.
{"formula": "CaMgVF6", "space_group": "P-31c", "property": "magnetocrystalline anisotropy and orbital moments", "method": {"name": "r²SCAN with spin–orbit coupling, in the projected form, by second variation", "program": "dft", "known_error": "On insulators with first-row d³ or high-spin d⁵ ions in our tests, it missed the measured anisotropy by up to 0.35 meV per magnetic atom. On eight of those in the DFT code, second variation missed by up to 0.13 meV, which was half of that crystal's measured value, and gave the wrong sign for one with a tiny anisotropy. r²SCAN has no unique form for spins that can tilt. On 60 random magnets with small cells, in the DFT code but with older PAW data and coarser k-meshes, the spin–orbit part in its multicollinear form, which we trust less, differed from the projected form's by a median of 21%, and had the other sign for 6. In the projected form, second variation came within 10% of self-consistent runs for 56 of the 58 of those that had both."}, "notes": ["These values belong to the calculated collinear order, which may well not be the real one, and another order would have others.", "The anisotropy is for 0 K, and includes the dipolar energy. We haven't tested the orbital moments against measurements.", "The remaining notes are on the crystal's structure and ground state.", "In our tests on five chlorides and bromides, the gap in r²SCAN with a U was up to 1.5 eV too narrow. We have tested no fluoride, whose gap may be several eV too narrow.", "r²SCAN+U can choose the wrong magnetic order, or give one to a crystal that really has none."], "caution": "Some of these results are doubtful; see the notes after them.", "values": {"anisotropy_constant_MJ_per_m3": 0.038, "anisotropy_energy_meV_per_magnetic_atom": 0.028, "easy_axis": "c", "direction_is_clear_of_the_known_error": false, "spin_magnetisation_T": 0.3, "orbital_moments_μB": {"spins along c": {"V": -0.026}, "spins along [1 −1 0]": {"V": -0.025}}}, "structure": {"cell": {"a": 5.296, "c": 9.635}, "sites": [["Ca", "2b", 0, 0, 0], ["Mg", "2c", "1/3", "2/3", 0.25], ["V", "2d", "2/3", "1/3", 0.25], ["F", "12i", 0.0139, 0.3563, 0.1379]], "relaxed_in": "r²SCAN+U (U = 1 eV on V)", "starting_structure": "a calculated one from the Alexandria database"}, "ground_state": {"method": "r²SCAN+U", "program": "dft", "energy_above_hull_meV_per_atom": 31, "magnetic_order": "ferromagnetic", "kind_of_order_is_decided_in_this_method": false}, "notes_on_the_results": {"notes": ["Spin–orbit coupling is added to the collinear state by second variation. In r²SCAN the spin moments within atomic spheres are V 2.27 μB. This calculation leaves out the U, so its moments and gap differ from the ground state's. Without spin–orbit coupling, and on a rough k-mesh, the gap is about 2.4 eV.", "The easy axis comes out as c. Spins at right angles to it, along [1 −1 0], cost 0.0280 meV per magnetic atom more, so K = 0.0383 MJ/m³. K is less than semilocal functionals usually miss by in an insulator, so which direction is easier isn't settled.", "In meV per magnetic atom, the energy along [1 −1 0] less that along c is made of +0.0310 from spin–orbit coupling in second variation and −0.0031 from the dipolar fields between the atoms (without a sample's shape). Half the change in each element's spin–orbit energy is Ca −0.0001, Mg +0.0000, V +0.0301, F +0.0010. That splits what two elements cause together equally between them, and would add up to the first part if second order were exact.", "Orbital moments are means over a site's atoms, projected on orthogonalised (Löwdin) atomic orbitals, in second variation, and positive where parallel to the atom's spin.", "The anisotropy field 2|K|/M would be 0.322 T and the hardness 0.73, but no field, magnetic hardness or energy product is given as a value, since K's sign isn't settled.", "The dipolar part is summed over the spin density of the run without spin–orbit coupling. It leaves out each atom's field on itself, taking an atom to be all the points that lie nearest to it. With touching spheres as the atoms, it would be +0.0030 meV per magnetic atom, in place of −0.0031.", "In its projected form, r²SCAN sees the spin density only along the direction that is being tested, so a tilt of the spins away from that direction has no exchange field.", "The finest k-mesh has 384 points, with a smearing of 0.05 eV. The directions are compared by their free energies at that smearing. The PAW data and the cutoff, of 627 eV, are the defaults of the DFT code.", "The remaining notes are on the crystal's structure and ground state.", "The magnetic order is undecided, since the lowest states are too close to rank with confidence.", "The gap depends on the order: in r²SCAN+U and on the same k-points, another state, with opposed spins and no net moment, has a gap that is 0.13 eV wider."]}, "run_times": {"this_property": ["r²SCAN single point (18 atoms, 48 k-points, spin-polarised): 22 s on 4 vCPUs (Intel Xeon).", "NumPy and SciPy, dipolar sum over the spin density: 21 s on 4 vCPUs (Intel Xeon).", "r²SCAN single point with force-theorem magnetic anisotropy, continued from the converged state (18 atoms, 48 k-points, 384-point k-mesh for the non-self-consistent bands, spin-polarised): 2.9 min on 4 vCPUs (Intel Xeon).", "Together these used 15 vCPU-minutes."]}}